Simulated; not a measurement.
{"formula": "Ir2VAl", "space_group": "P4/mmm", "property": "magnetic moments under pressure", "method": {"name": "r²SCAN, from cells of slightly less and more volume with the shape and atoms relaxed, at 0 K", "program": "dft", "known_error": "In our tests of r²SCAN on three strongly magnetic metals, the net moment's fall with pressure was within 12% of the measured one in two of them, but three times too small in YFe₂, and in 29 crystals whose d ln m/d ln V was 1 or more, another meta-GGA found no magnetic order in half, and typically differed by a factor of two in the rest."}, "notes": ["The values leave out spin–orbit coupling.", "The remaining notes are on the crystal's structure and ground state.", "r²SCAN can give a metal moments that are too large, or that the real one lacks, and can choose the wrong order."], "caution": "The crystal's structure or ground state is in some doubt; see the notes after the results.", "structure": {"cell": {"a": 2.837, "c": 6.77}, "sites": [["Ir", "2g", 0, 0, 0.2577], ["V", "1c", 0.5, 0.5, 0], ["Al", "1d", 0.5, 0.5, 0.5]], "relaxed_in": "r²SCAN", "starting_structure": "a calculated one from the Alexandria database"}, "values": {"log_moment_slope_with_log_volume": 3.68, "hydrostatic_bulk_modulus_GPa": 261}, "ground_state": {"method": "r²SCAN", "program": "dft", "energy_above_hull_meV_per_atom": 10, "magnetic_order": "antiferromagnetic"}, "notes_on_the_results": {"notes": ["With 2% less and more volume (steps of 0.02 in ln V), and the shape and atoms relaxed, in the same magnetic order, the pressure changes by +5.45 and −4.98 GPa, which is a bulk modulus of 261 GPa. Each 1% of volume changes a by 0.32% and c by 0.37%.", "The integral of the spin density's size, which is 0.25 μB per atom, changes by −7.40% when squeezed and by +7.30% when stretched, so d ln m/d ln V is 3.68.", "The remaining notes are on the crystal's structure and ground state.", "In its magnetic order, a distortion shifts atoms by up to 0.03 Å, which is averaged out in the structure that is given."]}, "run_times": {"this_property": ["r²SCAN relaxation in a fixed cell, 6 runs (16 atoms, 360 k-points, spin-polarised): from 25 s to 1.9 min (both of those: 4 steps) on 16 vCPUs, summing to 4.5 min."]}}